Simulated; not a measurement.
{"formula": "VPd2Cu2", "space_group": "C2/m", "property": "relaxed structure and formation energy", "method": {"name": "r²SCAN", "program": "dft", "known_error": "On magnetic metals in our tests, it missed measured formation enthalpies by 0.08 eV per atom and volumes by 2% on average. Its competing phases and elements may have used any of our builds. Put on one zero, their energies agreed within 0.13 meV per atom in nine of ten, but about one magnetic run in fifty ended in another state."}, "notes": ["A learned potential took the relaxation's first steps, and DFT finished it. No distortion of lower symmetry was looked for, except any that an order of spins or orbitals brings, so the crystal may be unstable against one.", "The hull is built from a list of measured and predicted phases of these elements, in the same method. Most of those were relaxed by a learned potential and then loosely by DFT, which in a few left the potential's cell as it was.", "In our tests the cohesive energies of 22 transition metals missed by 0.4 eV per atom on average, and a compound carries its elements' errors in proportion.", "The states at the Fermi level are averaged over about 0.1 eV.", "The formation energy is relative to bcc V, fcc Pd (ferromagnetic in r²SCAN, unlike the real metal; the moments lower that metal by about 10 meV per Pd atom) and fcc Cu.", "Our list of phases has no other structure of this formula, so none was compared."], "caution": "Some of these results are doubtful; see the notes after them.", "values": {"formation_energy_eV_per_atom": -0.148, "energy_above_hull_meV_per_atom": 41, "cohesive_energy_eV_per_atom": 4.28, "band_gap_eV": 0.0, "states_at_fermi_level_per_eV_per_atom": 0.39, "unenhanced_sommerfeld_coefficient_mJ_per_K2_per_mol_of_atoms": 0.91, "density_g_per_cm3": 9.75, "volume_Å3_per_atom": 13.32, "magnetic_order": "antiferromagnetic", "kind_of_order_is_decided_in_this_method": true, "net_moment_μB_per_formula_unit": 0.0, "dimensions_of_bonding": 3, "is_polar": false, "nearest_neighbours_Å": {"Cu–Cu": 2.58, "V–Pd": 2.59}, "neighbours": {"V": "6 Pd (4 at 2.59 and 2 at 2.74 Å) and 6 Cu (2 at 2.65 and 4 at 2.69 Å) [cuboctahedron]", "Pd": "3 V (2 at 2.59 and 1 at 2.74 Å), 6 Cu at 2.62 to 2.70 Å and 3 Pd (2 at 2.71 and 1 at 2.73 Å) [cuboctahedron]", "Cu": "3 Cu (2 at 2.58 and 1 at 2.71 Å), 6 Pd at 2.62 to 2.70 Å and 3 V (1 at 2.65 and 2 at 2.69 Å) [cuboctahedron]"}, "shortest_distances_of_other_pairs_Å": {"V–V": 3.69}, "lowest_mixture_of_other_formulas": [{"formula": "VPd2", "space_group": "Immm", "share_of_atoms": 0.6, "formation_energy_eV_per_atom": -0.314, "structure_is_from": "the Materials Project"}, {"formula": "Cu", "share_of_atoms": 0.4}], "energy_above_that_mixture_meV_per_atom": 41}, "structure": {"cell": {"a": 8.404, "b": 3.694, "c": 5.919, "beta": 133.55}, "sites": [["V", "2a", 0, 0, 0], ["Pd", "4i", 0.4064, 0, 0.1991], ["Cu", "4i", 0.1989, 0, 0.5926]], "relaxed_in": "r²SCAN", "before_relaxation": {"source": "a calculated one from the Alexandria database", "space_group": "C2/m", "cell": {"a": 8.45, "b": 3.714, "c": 5.931, "beta": 133.1}, "sites": [["V", "2a", 0, 0, 0], ["Pd", "4i", 0.4054, 0, 0.1964], ["Cu", "4i", 0.2006, 0, 0.5928]]}}, "notes_on_the_results": {"notes": ["Only some starts reach its moments, and DFT often gives such a metal moments that the real one lacks, so this one's may not be real."]}, "run_times": {"relaxation_and_ground_state": ["The learned potential PET-OMat, first guess at the structure, which DFT may not use (5 atoms): 8 s on 4 vCPUs (Intel Xeon).", "r²SCAN single point, 9 runs (5 atoms): from 8 s (480 k-points, light settings) to 17 s (1,296 k-points) on 4 vCPUs (AMD EPYC), summing to 1.9 min.", "r²SCAN single point, 9 runs: from 10 s (10 atoms, 250 k-points, spin-polarised, light settings) to 44 s (20 atoms, 360 k-points, spin-polarised) on 16 vCPUs (AMD EPYC), summing to 3.1 min.", "r²SCAN relaxation, 4 runs: from 10 s (5 atoms, 600 k-points, 5 steps) to 40 s (20 atoms, 144 k-points, spin-polarised, 6 steps) on 16 vCPUs (AMD EPYC), summing to 96 s.", "r²SCAN single point with band energies (20 atoms, 360 k-points, bands at 232 k-points, spin-polarised): 99 s on 16 vCPUs (AMD EPYC).", "Together these used 1.8 vCPU-hours."]}}